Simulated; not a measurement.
{"formula": "Na5CoO2Se", "space_group": "P4/mmm", "property": "magnetic ordering temperature, exchange couplings and magnons", "method": {"name": "r²SCAN fit to collinear orders' energies, with a classical Monte Carlo", "program": "The DFT code and UppASD 6.0.2", "known_error": "On insulators in our tests, it came within a quarter of the measured ordering temperature for 8 of 17, and was mostly too high."}, "notes": ["The couplings are from the energies of collinear orders, with the relaxed crystal held. 16 runs were made, in cells of up to 36 atoms. The k-meshes have 16 to 45 points.", "The Curie–Weiss temperature is much rougher than an ordering temperature, and can have the wrong sign where couplings compete.", "A coupling's neighbours are the number of such pairs that an atom of its first site has, on average.", "With the same couplings, quantum spins S would have mean-field and Curie–Weiss temperatures (S + 1)/S times as large as these classical ones.", "The remaining notes are on the crystal's structure and ground state.", "r²SCAN can choose the wrong magnetic order, or give one to a crystal that really has none."], "caution": "Some of these results are doubtful; see the notes after them.", "values": {"neel_temperature_K": 11, "mean_field_temperature_K": 29, "curie_weiss_temperature_K": -37, "model_keeps_the_order": true, "magnon_bandwidth_meV": 7.5, "fastest_magnon_speed_km_per_s": 3.7, "mean_spins_with_what_they_induce_μB": {"Co": 2.0}, "chief_couplings": [{"pair": "Co–Co", "distance_Å": 4.62, "neighbours": 4, "spins": "opposed", "J_meV": -2.14}, {"pair": "Co–Co", "distance_Å": 6.54, "neighbours": 4, "spins": "parallel", "J_meV": -0.26}]}, "structure": {"cell": {"a": 4.622, "c": 8.03}, "sites": [["Na", "1a", 0, 0, 0], ["Na", "4i", 0, 0.5, 0.2545], ["Co", "1b", 0, 0, 0.5], ["O", "2g", 0, 0, 0.2833], ["Se", "1c", 0.5, 0.5, 0]], "relaxed_in": "r²SCAN", "starting_structure": "a calculated one from the Open Quantum Materials Database"}, "ground_state": {"method": "r²SCAN", "program": "dft", "energy_above_hull_meV_per_atom": 0, "magnetic_order": "antiferromagnetic"}, "notes_on_the_results": {"notes": ["They are fitted to E = −Σ J e·e over pairs of unit vectors, so a positive J favours parallel spins. There are 5 couplings, out to 9.3 Å, which take in those of longer bonds. Of the couplings, 3 are too small to tell from none, and taken as none. The fit misses the energies by 0.25 meV per spin, where those energies span 8.7 meV per spin. So large a misfit could hide weak couplings that matter, so the results are rough.", "All of one atom's couplings add up to: Co +7.51 meV. In such a sum each counts as positive where it favours this order. In the model, parallel spins lie 8.6 meV per spin above this order, with the structure held.", "In the model this order is stable against every small turn, so no spiral, canting or other order lies lower.", "In one direction its order has next to no stiffness, since its layers or chains are hardly coupled or since couplings cancel, and a lone layer or chain of such spins never quite orders. So the Monte Carlo's figure is only an estimate: the temperature at which the order spreads across the finite sample that was simulated, or across one of its layers. Whether and where the real crystal orders would depend on its anisotropy and on quantum fluctuations, which are left out.", "The magnons are from linear spin-wave theory without anisotropy. The long waves' speed in the slowest direction couldn't be settled.", "The remaining notes are on the crystal's structure and ground state.", "Without a U, the gap in r²SCAN of a compound with moments on an open d shell can be several times too narrow."]}, "run_times": {"this_property": ["r²SCAN single point, 10 runs (18 atoms, spin-polarised): from 24 s (45 k-points) to 40 s (32 k-points) on 4 vCPUs (Intel Xeon), summing to 5.2 min.", "r²SCAN single point, 6 runs (36 atoms, spin-polarised): from 10 s (18 k-points) to 53 s (20 k-points) on 16 vCPUs, summing to 2.2 min.", "UppASD, classical Heisenberg Monte Carlo temperature scan with the model's ground state and spin waves (2 spins and 8 couplings per cell, supercells of some thousands of spins): 35 s on 16 vCPUs (AMD EPYC).", "Together these used 66 vCPU-minutes."]}}